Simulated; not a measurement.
{"formula": "K2AuO2", "space_group": "I4/mmm", "property": "altermagnetism and spin splitting", "method": {"name": "r²SCAN", "program": "dft", "known_error": "Its classing of a given order agreed with a second analysis for all 137 antiferromagnets in our tests, so it is as sure as the calculated order and structure."}, "notes": ["These values belong to the calculated collinear order, which may well not be the real one, and another order would have others.", "In the calculated order, spins are opposed in all of the Au–Au pairs at 3.93 Å and in none at 5.56 Å. The real crystal's pattern can be another.", "The values leave out spin–orbit coupling.", "The remaining notes are on the crystal's structure and ground state.", "Where the moments lie on non-metals, the gap in r²SCAN can be far narrower than a hybrid functional's.", "r²SCAN can choose the wrong magnetic order, or give one to a crystal that really has none."], "caution": "The crystal's structure or ground state is in some doubt; see the notes after the results.", "structure": {"cell": {"a": 3.931, "c": 13.433}, "sites": [["K", "4e", 0, 0, 0.3426], ["Au", "2a", 0, 0, 0], ["O", "4e", 0, 0, 0.1428]], "relaxed_in": "r²SCAN", "starting_structure": "a calculated one, made by putting other elements into a structure from the Materials Project or the Crystallography Open Database and relaxing it with the learned potential PET-OMat"}, "values": {"is_altermagnet": false, "largest_spin_moment_within_a_sphere_μB": 0.33}, "ground_state": {"method": "r²SCAN", "program": "dft", "energy_above_hull_meV_per_atom": 36, "magnetic_order": "antiferromagnetic"}, "notes_on_the_results": {"notes": ["It isn't an altermagnet, since a translation takes one spin's atoms to the other's, which makes the two spins' bands the same at every k-point. None of the orders that were searched is one.", "The remaining notes are on the crystal's structure and ground state.", "A distortion to a lower symmetry strains the crystal by up to 2.4%, which is averaged out in the structure that is given."]}}